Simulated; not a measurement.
{"formula": "CrRuP", "space_group": "P-62m", "property": "a calculation that gave no result", "of": {"calculation": "magnetocrystalline anisotropy", "settings": {"functional": "r2SCAN", "self-consistent": false}}, "method": {"name": "magnetocrystalline anisotropy, for the crystal as relaxed in r²SCAN", "program": "dft"}, "notes": ["The remaining notes are on the crystal's structure and ground state.", "r²SCAN puts the magnetic metals Cr, Fe and Co too low in energy beside many of their compounds, so one that has been made can seem unstable, most of all where that element is among its competing phases.", "A non-collinear magnetic order, of which none was calculated, may be lower.", "r²SCAN can give a metal moments that are too large, or that the real one lacks, and can choose the wrong order.", "r²SCAN's large moments on Cr made several metals' volumes over 5% too large in our tests."], "caution": "The crystal's structure or ground state is in some doubt; see the notes after the results.", "structure": {"cell": {"a": 6.166, "c": 3.62}, "sites": [["Cr", "3f", 0.4044, 0, 0], ["Ru", "3g", 0.7417, 0, 0.5], ["P", "1a", 0, 0, 0], ["P", "2d", "1/3", "2/3", 0.5]], "relaxed_in": "r²SCAN", "starting_structure": "a calculated one from the Open Quantum Materials Database"}, "ground_state": {"method": "r²SCAN", "program": "dft", "energy_above_hull_meV_per_atom": 50, "magnetic_order": "ferrimagnetic", "kind_of_order_is_decided_in_this_method": false}, "notes_on_the_results": {"notes": ["The anisotropy is not settled, since the spins' response to spin–orbit coupling comes out unstable. An unstable response may be the method's fault, or the calculated collinear order may be no minimum.", "The remaining notes are on the crystal's structure and ground state.", "The crystal lies 50 meV per atom above another structure of this formula, one built by analogy with a form of MoRuP, in space group Pnma.", "The magnetic order is undecided, since the lowest states are too close to rank with confidence.", "In its magnetic order, a distortion strains the crystal by up to 0.5% and shifts atoms by up to 0.05 Å, which is averaged out in the structure that is given."]}, "run_times": {"this_calculation": ["r²SCAN single point with force-theorem magnetic anisotropy, stopped by an error, 3 runs (9 atoms, 324 k-points, spin-polarised): 64 s to 2.7 min each on 16 vCPUs (Intel Xeon), summing to 5.1 min."]}}